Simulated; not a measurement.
{"formula": "Ce2CdZnAs2O2", "space_group": "P-4m2", "property": "band gap", "method": {"name": "HSE06, without phonons or spin–orbit coupling", "program": "dft", "known_error": "We have no test on such magnets, and in our tests on 44 magnetic insulators of 3d metals HSE06 missed the measured gap by 0.7 eV on average."}, "notes": ["The remaining notes are on the crystal's structure and ground state.", "r²SCAN leaves the 4f electron of trivalent Ce at the Fermi level, which can make an insulator a metal. A partly filled 4f shell has several states in r²SCAN, and a calculation can end in one that is up to 0.1 eV per atom above the lowest.", "r²SCAN can choose the wrong magnetic order, or give one to a crystal that really has none."], "caution": "The crystal's structure or ground state is in some doubt; see the notes after the results.", "structure": {"cell": {"a": 4.125, "c": 9.153}, "sites": [["Ce", "2g", 0, 0.5, 0.3722], ["Cd", "1a", 0, 0, 0], ["Zn", "1b", 0.5, 0.5, 0], ["As", "2g", 0, 0.5, 0.8157], ["O", "1c", 0.5, 0.5, 0.5], ["O", "1d", 0, 0, 0.5]], "relaxed_in": "r²SCAN", "starting_structure": "a calculated one from the Open Quantum Materials Database"}, "values": {"band_gap_eV": 1.63, "gap_type": null, "least_direct_gap_eV": null}, "ground_state": {"method": "r²SCAN", "program": "dft", "energy_above_hull_meV_per_atom": 18, "band_gap_eV": 0.26, "magnetic_order": "ferromagnetic", "kind_of_order_is_decided_in_this_method": false}, "notes_on_the_results": {"notes": ["Whether the gap is direct is left open, since the calculated cell, of 32 atoms, is nearly 4 copies of a smaller one, whose bands it folds together.", "The remaining notes are on the crystal's structure and ground state.", "The magnetic order is undecided, since the lowest states are too close to rank with confidence.", "The gap depends on the order: in r²SCAN and on the same k-points, another state, with opposed spins and no net moment, has a gap that is 0.14 eV wider."]}, "run_times": {"this_property": ["HSE06 single point with band energies (32 atoms, 3×3×3 k-mesh, bands at 7 k-points, spin-polarised): 2.4 h on 32 vCPUs (Intel Xeon)."]}}